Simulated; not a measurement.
{"formula": "Zn2Sn2As3P", "space_group": "C2", "property": "point defect", "of": {"defect": "Li on Zn's site"}, "method": {"name": "DD-RSH-CAM supercell at one k-point, with the atoms held where r²SCAN+rVV10 left them after a search in PBEsol, and corrected for its size", "program": "VASP 6.6.1, with our DFT code for the band gap and the permittivities, and pydefect 0.10.1 for the correction", "known_error": "Four deep acceptors' levels were 0.4 to 1.2 eV deeper than measured."}, "notes": ["Charges from +1 to −1 were calculated, in a supercell of 48 atoms whose images lie 10.8 Å apart. There, at one mean-value k-point, away from Γ, VASP relaxed eight defect structures with PBEsol, and then, with r²SCAN+rVV10, the best at each charge that the defect held. A relaxation stops, often at its first step in the second functional, once it is predicted to gain under 4 meV more in the first or 8 meV in the second, and that gain is counted. One that runs out of steps may have up to 50 meV left. The size correction (after Kumagai and Oba) uses a static permittivity of 14.5 to 15.1 by axis.", "Only the nearest neighbours are listed, so longer bonds may be left out.", "A shallow level's depth isn't the hybrid's own, since the model takes its mass and permittivity from the study in r²SCAN."], "caution": "Some of these results are doubtful; see the notes after them.", "structure": {"cell": {"a": 12.968, "b": 5.792, "c": 5.775, "beta": 116.44}, "sites": [["Zn", "4c", 0.1206, 0, 0.8604], ["Sn", "4c", 0.1244, 0.4877, 0.3776], ["As", "2a", 0, 0.7662, 0], ["As", "4c", 0.2499, 0.7416, 0.7769], ["P", "2b", 0, 0.2252, 0.5]], "relaxed_in": "r²SCAN+rVV10", "starting_structure": "a calculated one from the Open Quantum Materials Database"}, "values": {"host_band_gap_eV": 1.07, "stable_charges": [0, -1], "transition_levels": [{"charges": "0/-1", "above_valence_band_eV": 0.02, "below_conduction_band_eV": 1.05, "kind": "shallow acceptor"}]}, "ground_state": {"method": "r²SCAN+rVV10", "program": "our DFT code", "energy_above_hull_meV_per_atom": 2, "magnetic_order": "none"}, "notes_on_the_results": {"notes": ["VASP then ran DD-RSH-CAM on two of the defect's structures and on the perfect cell, with the atoms held. Those are the states that were stable in r²SCAN or might become so, and the hybrid hasn't tested any other charge. The valence-band top is the perfect cell's highest level, moved by r²SCAN's step from its k-point to the true top, and the gap of 1.1 eV is DD-RSH-CAM's by our DFT code. These values leave out spin–orbit coupling, which narrows the ground state's gap by 0.07 eV. DD-RSH-CAM's share of exact exchange falls from 100% at short range to 8% at long range, which is the inverse of the crystal's electronic permittivity, and is half way between at 0.4 Å.", "As the Fermi level rises through the gap, the defect's charge goes from 0 to −1. (0/−1) is shallow: no deeper state of its hole was found, and a hydrogen-like model with a calculated band mass of 0.26 free-electron masses binds it by roughly 0.017 eV. No positive state was found to be stable in the gap.", "Counting from the valence-band top, the study from r²SCAN+rVV10's energies, in HSE06's gap of 1.0 eV, has (0/−1) shallow, about 0.017 eV from the valence-band top by a hydrogen-like model.", "At a charge of −1, it has 1 P at 2.38 Å and 3 As at 2.45 Å, where Zn had 1 P at 2.36 Å and 3 As at 2.46 Å.", "In DD-RSH-CAM some of the charge is in a band at a charge of 0, so that state is left out.", "These further numbers aren't settled. A state at a charge of 0 isn't counted, since some of the charge is in a band. If it is counted, then by DD-RSH-CAM's own states, at 0 and −1, (0/−1) lies 0.07 eV above the valence-band top. The energy of so spread a hole depends on the cell. At its one k-point, the perfect crystal's highest filled level lies 0.23 eV below the valence-band top, and the hole gains up to 0.14 eV by exchange with itself.", "The remaining notes are on the crystal's structure and ground state.", "At its size, the gap in r²SCAN+rVV10 is typically 20 to 40% too narrow, by our tests, and can be under half the real one."]}, "run_times": {"this_property": ["Our DFT code, r²SCAN DFPT permittivity and Born charges with their ground state (8 atoms, 200 k-points, further k-points of its own for the field's response): 3.3 min on 16 vCPUs (AMD EPYC).", "Our DFT code, RPA@r²SCAN dielectric matrix at one q-point with its ground state (8 atoms, 4 k-points, 810 empty bands, 150 eV screening cutoff): 16 s on 16 vCPUs (AMD EPYC).", "Our DFT code, DD-RSH-CAM single point (8 atoms, 75 k-points): 1.8 min on 16 vCPUs (AMD EPYC).", "Our DFT code, DD-RSH-CAM's screened stand-in single point with band energies (8 atoms, 75 k-points, bands at 3 k-points): 2.2 min on 16 vCPUs (AMD EPYC).", "Our DFT code, r²SCAN single point, 2 runs (8 atoms): 11 s (48 k-points) and 22 s (200 k-points) on 4 vCPUs (AMD EPYC).", "Our DFT code, r²SCAN single point with band energies (8 atoms, 135 k-points, bands at 172 k-points): 15 s on 16 vCPUs (AMD EPYC).", "Our DFT code, r²SCAN single point with band energies, 2 runs (8 atoms): 12 s (5×5×5 k-mesh, bands at 4 k-points) and 19 s (135 k-points, bands at 5 k-points) on 4 vCPUs (AMD EPYC).", "Our DFT code, HSE06 single point with band energies (8 atoms, 75 k-points, bands at 3 k-points): 1.9 min on 16 vCPUs (AMD EPYC).", "Our DFT code, r²SCAN DFPT Γ-point phonons, permittivity and Born charges with their ground state (8 atoms, 200 k-points, further k-points of its own for the field's response): 3.7 min on 16 vCPUs (AMD EPYC).", "pydefect, finite-size charge corrections, 8 runs: 2 to 3 s each on 4 vCPUs, summing to 20 s.", "Its runs, timed or not, include those on the perfect crystal, and the semilocal search for the defect's structures."]}}